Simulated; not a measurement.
{"formula": "Cd2MnSbO6", "space_group": "C2/m", "property": "relaxed structure and formation energy", "method": {"name": "r²SCAN+U (U = 1.7 eV on Mn)", "program": "dft", "known_error": "On oxides and halides with a U in our tests, it missed measured formation enthalpies by 0.03 eV per atom and volumes by 1% on average. Its competing phases and elements may have used any of our builds. Put on one zero, their energies agreed within 0.13 meV per atom in nine of ten, but about one magnetic run in fifty ended in another state."}, "notes": ["A learned potential took the relaxation's first steps, and DFT finished it. No distortion of lower symmetry was looked for, except any that an order of spins or orbitals brings, so the crystal may be unstable against one.", "The values with spin–orbit coupling rest on a further run, with no atom moved and the spins started along c. All the others leave it out.", "The hull is built from a list of measured and predicted phases of these elements, in the same method. Most of those were relaxed by a learned potential and then loosely by DFT, which in a few left the potential's cell as it was.", "The energies of the metals with a U, and of O₂, F₂ and Cl₂, each have a shift that is fitted to measured formation enthalpies.", "A label such as O1 counts that element's sites, in the structure's order.", "The formation energy is relative to hcp Cd, Mn's fitted energy, rhombohedral Sb and O₂'s fitted energy.", "Our list of phases has no other structure of this formula, so none was compared.", "Its gap is called direct or indirect in the zone of the magnetic cell, which is twice as large as the crystal's primitive cell and folds its bands.", "In our tests on oxides, the gap in r²SCAN with a U missed measured ones by 0.5 eV on average, and was about as often too wide as too narrow.", "r²SCAN+U can choose the wrong magnetic order, or give one to a crystal that really has none."], "caution": "Some of these results are doubtful; see the notes after them.", "values": {"formation_energy_eV_per_atom": -1.65, "energy_above_hull_meV_per_atom": 34, "band_gap_eV": 1.65, "gap_is_direct": false, "least_direct_gap_eV": 1.68, "density_g_per_cm3": 7.05, "volume_Å3_per_atom": 11.72, "magnetic_order": "antiferromagnetic", "kind_of_order_is_decided_in_this_method": true, "net_moment_μB_per_formula_unit": 0.0, "formation_energy_with_spin_orbit_eV_per_atom": -1.644, "band_gap_with_spin_orbit_eV": 1.64, "dimensions_of_bonding": 3, "is_polar": false, "nearest_neighbours_Å": {"Mn–O": 1.93, "Sb–O": 1.96, "Cd–O": 2.15}, "neighbours": {"Cd": "7 O (5 at 2.15 to 2.36 and 2 at 2.83 Å) [3 more O at 3.15 to 3.21 Å]", "Mn": "6 O (4 at 1.93 and 2 at 2.31 Å) [MnO₆ octahedron, uneven bonds, angles 86 to 94°]", "Sb": "6 O (2 at 1.96 and 4 at 2.01 Å) [SbO₆ octahedron, angles 87 to 93°]", "O1": "1 Sb at 1.96 Å, 3 Cd (1 at 2.15 and 2 at 2.83 Å) and 1 Mn at 2.31 Å", "O2": "1 Mn at 1.93 Å, 1 Sb at 2.01 Å (Mn–O–Sb 148°) and 2 Cd at 2.33 and 2.36 Å"}, "shortest_distances_of_other_pairs_Å": {"Cd–Mn": 3.2, "Cd–Sb": 3.27, "Cd–Cd": 3.61, "Mn–Sb": 3.79}, "lowest_mixture_of_other_formulas": [{"formula": "Cd2Sb2O7", "space_group": "Fd-3m", "share_of_atoms": 0.55, "formation_energy_eV_per_atom": -1.641, "structure_is_from": "the Materials Project"}, {"formula": "CdMn2O4", "space_group": "I4_1/amd", "share_of_atoms": 0.35, "formation_energy_eV_per_atom": -1.851, "structure_is_from": "the Materials Project"}, {"formula": "CdO", "space_group": "Fm-3m", "share_of_atoms": 0.1, "formation_energy_eV_per_atom": -1.331, "structure_is_from": "the Materials Project"}], "energy_above_that_mixture_meV_per_atom": 34}, "structure": {"cell": {"a": 9.587, "b": 5.433, "c": 5.298, "beta": 121.87}, "sites": [["Cd", "4i", 0.2525, 0, 0.7781], ["Mn", "2a", 0, 0, 0], ["Sb", "2d", 0, 0.5, 0.5], ["O", "4i", 0.2703, 0, 0.3899], ["O", "8j", 0.0658, 0.2456, 0.8188]], "relaxed_in": "r²SCAN+U (U = 1.7 eV on Mn)", "before_relaxation": {"source": "a calculated one from the Alexandria database", "space_group": "C2/m", "cell": {"a": 9.725, "b": 5.522, "c": 5.372, "beta": 121.74}, "sites": [["Cd", "4i", 0.2532, 0, 0.7793], ["Mn", "2a", 0, 0, 0], ["Sb", "2d", 0, 0.5, 0.5], ["O", "4i", 0.2705, 0, 0.3911], ["O", "8j", 0.0671, 0.2459, 0.8192]]}}, "notes_on_the_results": {"notes": ["Through its 7 O, Cd shares edges with 4 Cd, 3 Mn and 3 Sb, and corners with 2 Cd, 1 Mn and 1 Sb. Through its 6 O, Mn shares edges with 6 Cd, and corners with 2 Cd and 6 Sb. Through its 6 O, Sb shares edges with 6 Cd, and corners with 2 Cd and 6 Mn.", "The relaxed crystal is itself among the listed phases, one from Alexandria.", "Occupations of the d shells' natural orbitals, out of 1 for each spin, with U = 1.7 eV on Mn: Mn, majority 1.00 × 2, 0.99, 0.98, 0.45 and minority 0.24, 0.13, 0.09, 0.06 × 2.", "The electrons with a U may settle in several states, and this is the lowest that a search found in this cell."]}, "run_times": {"relaxation_and_ground_state": ["The learned potential PET-OMat, first guess at the structure, which DFT may not use (10 atoms): 7 s on 4 vCPUs (AMD EPYC).", "r²SCAN+U single point, 12 runs (spin-polarised): from 7 s (10 atoms, 48 k-points, light settings) to 22 s (10 atoms, 72 k-points) on 4 vCPUs, summing to 2.6 min.", "r²SCAN+U single point, 3 runs (spin-polarised): from 9 s (10 atoms, 384 k-points) to 15 s (10 atoms, 336 k-points) on 16 vCPUs, summing to 37 s.", "r²SCAN+U search for the lowest filling of the orbitals, 2 runs (spin-polarised, light settings): 6 s (10 atoms, 24 k-points) and 7 s (20 atoms, 15 k-points) on 4 vCPUs (AMD EPYC).", "r²SCAN+U relaxation (10 atoms, 72 k-points, spin-polarised, 6 steps): 10 s on 16 vCPUs (AMD EPYC).", "r²SCAN+U single point with band energies, 3 runs (20 atoms, 192 k-points, spin-polarised): from 13 s (bands at 30 k-points) to 36 s (bands at 62 k-points) on 16 vCPUs, summing to 69 s.", "r²SCAN+U single point with band energies (20 atoms, 24 k-points, bands at 13 k-points, spin-polarised): 13 s on 4 vCPUs (AMD EPYC).", "r²SCAN+U+SOC single point with band energies (20 atoms, 24 k-points, bands at 13 k-points): 23 s on 16 vCPUs (AMD EPYC).", "Together these used 50 vCPU-minutes."]}}